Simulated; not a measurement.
{"formula": "In3HfF9", "space_group": "Cc", "property": "refractive index and optical absorption", "method": {"name": "r²SCAN by independent particles, moved to HSE06's gap, without excitons, local fields, phonons or spin–orbit coupling", "program": "dft", "known_error": "In our tests on 54 crystals with direct gaps over 1.2 eV, it missed the refractive index measured below the gap by 3% on average, while Abbe numbers were about a quarter too high, and absorption near the edge was often only half the measured."}, "notes": ["The onsets share the error of HSE06's gap. In our tests on 31 oxides and halides of Zn, Cd, Ga, In, Ge, Sn or Sb, HSE06's gap was nearly always narrower than the measured one, by 0.55 eV on average.", "Coordinates of k are in the reciprocal axes of the conventional cell.", "The remaining notes are on the crystal's structure and ground state.", "The gap of a halide in r²SCAN is typically 25 to 35% too narrow, by our tests."], "structure": {"cell": {"a": 14.493, "b": 6.651, "c": 10.814, "beta": 108.64}, "sites": [["In", "4a", 0, 0.0017, 0], ["In", "4a", 0.0205, 0.4122, 0.9563], ["In", "4a", 0.1367, 0.131, 0.3844], ["Hf", "4a", 0.3054, 0.3195, 0.1656], ["F", "4a", 0.0712, 0.0225, 0.7023], ["F", "4a", 0.0914, 0.4443, 0.3397], ["F", "4a", 0.1798, 0.4718, 0.1014], ["F", "4a", 0.2459, 0.1969, 0.2976], ["F", "4a", 0.2527, 0.1281, 0.0203], ["F", "4a", 0.3687, 0.49, 0.0627], ["F", "4a", 0.3745, 0.4899, 0.8113], ["F", "4a", 0.4107, 0.1217, 0.2461], ["F", "4a", 0.4668, 0.1856, 0.9983]], "relaxed_in": "r²SCAN", "starting_structure": "a calculated one from the Alexandria database"}, "values": {"refractive_index_at_long_wavelengths": 1.73, "electronic_permittivity": 2.99, "refractive_index_at_589_nm": 1.83, "refractive_index_at_589_nm_by_polarisation": {"at 39° from c": 1.65, "at 21° from a": 1.83, "along b": 2.01}, "birefringence_at_long_wavelengths": 0.23, "birefringence_at_589_nm": 0.362, "abbe_number": 7.3, "onset_of_direct_absorption_at_1_per_μm_eV": 3.19, "onset_above_band_gap_eV": 0.2, "onset_of_direct_absorption_at_10_per_μm_eV": 3.24, "direct_absorption_at_589_nm_per_μm": 0, "efficiency_of_an_ideal_solar_cell_0.5_μm_thick_by_direct_absorption_percent": 2.7}, "ground_state": {"method": "r²SCAN", "program": "dft", "energy_above_hull_meV_per_atom": 68, "magnetic_order": "none"}, "notes_on_the_results": {"notes": ["Every transition is moved up by 0.55 eV, which makes the least direct gap 3.19 eV, as in HSE06. The band gap in HSE06 is 2.99 eV, and without phonons nothing is absorbed between the two.", "The transition across r²SCAN's least direct gap, at a point near k = (0, 0.18, 0), is allowed: its Kane energy 2|p|²/m is 1.10 eV, as a mean over polarisations.", "Some polarisation reaches 1 per μm at 3.19 eV, and at 3.29 eV all of them do, a spread of 0.11 eV. The first polarisation lies along b and the last at 51° from c, 90° apart.", "Up to 10 eV, the mean ε₂, smoothed by 0.1 eV, has peaks of 5.3 at 3.5 eV, 2.5 at 5.3 eV, 2.1 at 7.1 eV and 2.7 at 9.7 eV.", "Sunlight (AM1.5G) offers 1.9 mA/cm² above the band gap of 2.99 eV, of which a film 500 nm thick on a mirror, with no reflection at its front, absorbs 1.1 by direct transitions. With only the radiative loss of a perfect absorber with that gap, a film's efficiency would be 2.7%."]}, "run_times": {"this_property": ["HSE06 single point with band energies (26 atoms, 30 k-points, bands at 7 k-points): 54 s on 32 vCPUs (AMD EPYC).", "r²SCAN single point with independent-particle optics (26 atoms, 36 k-points, 234 bands, k·p interpolation between the k-points): 2.0 min on 4 vCPUs (AMD EPYC).", "r²SCAN single point with independent-particle optics (26 atoms, 36 k-points, 1 k-point for the optics, 56 empty bands): 60 s on 4 vCPUs (AMD EPYC).", "Together these used 41 vCPU-minutes."]}}